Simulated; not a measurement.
{"formula": "Pd5InBi", "space_group": "P4/mmm", "property": "relaxed structure and formation energy", "method": {"name": "r²SCAN", "program": "dft", "known_error": "On alloys and other crystals with few anions or none in our tests, it missed measured formation enthalpies by 0.05 eV per atom and volumes by 1.5% on average. Its competing phases and elements may have used any of our builds. Put on one zero, their energies agreed within 0.13 meV per atom in nine of ten, but about one magnetic run in fifty ended in another state."}, "notes": ["A learned potential took the relaxation's first steps, and DFT finished it. No distortion of lower symmetry was looked for, except any that an order of spins or orbitals brings, so the crystal may be unstable against one.", "The values with spin–orbit coupling rest on a further run, with no atom moved. All the others leave it out. In our tests on four compounds of Pb, formation energies lay 0.12 eV per atom below measured enthalpies on average without the coupling, and 0.03 below with it.", "The hull is built from a list of measured and predicted phases of these elements, in the same method. Most of those were relaxed by a learned potential and then loosely by DFT, which in a few left the potential's cell as it was.", "In our tests the cohesive energies of 22 transition metals missed by 0.4 eV per atom on average, and a compound carries its elements' errors in proportion.", "Without spin–orbit coupling, which lowers free atoms of Tl, Pb, Bi and Po, the cohesive energy is too high.", "The states at the Fermi level are averaged over about 0.1 eV.", "A label such as Pd1 counts that element's sites, in the structure's order.", "The formation energy is relative to fcc Pd (ferromagnetic in r²SCAN, unlike the real metal; the moments lower that metal by about 10 meV per Pd atom), tetragonal In and rhombohedral Bi.", "Our list of phases has no other structure of this formula, so none was compared."], "values": {"formation_energy_eV_per_atom": -0.394, "energy_above_hull_meV_per_atom": 14, "cohesive_energy_eV_per_atom": 3.99, "band_gap_eV": 0.0, "states_at_fermi_level_per_eV_per_atom": 0.2, "unenhanced_sommerfeld_coefficient_mJ_per_K2_per_mol_of_atoms": 0.46, "density_g_per_cm3": 11.33, "volume_Å3_per_atom": 17.92, "magnetic_order": "none", "formation_energy_with_spin_orbit_eV_per_atom": -0.37, "band_gap_with_spin_orbit_eV": 0.0, "states_at_fermi_level_with_spin_orbit_per_eV_per_atom": 0.2, "dimensions_of_bonding": 3, "is_polar": false, "nearest_neighbours_Å": {"Pd–Bi": 2.76, "Pd–In": 2.81, "Pd–Pd": 2.81}, "neighbours": {"Pd1": "8 Pd at 2.81 Å and 4 In at 2.86 Å [cuboctahedron]", "Pd2": "2 Bi at 2.76 Å, 6 Pd (2 at 2.81 and 4 at 2.86 Å) and 2 In at 2.81 Å", "In": "12 Pd (8 at 2.81 and 4 at 2.86 Å) [cuboctahedron]", "Bi": "8 Pd at 2.76 Å [distorted cube]"}, "lowest_mixture_of_other_formulas": [{"formula": "Pd6InBi", "space_group": "P4/mmm", "share_of_atoms": 0.571, "formation_energy_eV_per_atom": -0.388, "structure_is_from": "Alexandria"}, {"formula": "Pd3In", "space_group": "I4/mmm", "share_of_atoms": 0.286, "formation_energy_eV_per_atom": -0.503, "structure_is_from": "the Materials Project"}, {"formula": "PdBi", "space_group": "P6_3/mmc", "share_of_atoms": 0.143, "formation_energy_eV_per_atom": -0.298, "structure_is_from": "the Materials Project"}], "energy_above_that_mixture_meV_per_atom": 14}, "structure": {"cell": {"a": 4.044, "c": 7.67}, "sites": [["Pd", "1a", 0, 0, 0], ["Pd", "4i", 0, 0.5, 0.2549], ["In", "1c", 0.5, 0.5, 0], ["Bi", "1b", 0, 0, 0.5]], "relaxed_in": "r²SCAN", "before_relaxation": {"source": "a calculated one from the Alexandria database", "space_group": "P4/mmm", "cell": {"a": 4.082, "c": 7.748}, "sites": [["Pd", "1a", 0, 0, 0], ["Pd", "4i", 0, 0.5, 0.256], ["In", "1c", 0.5, 0.5, 0], ["Bi", "1b", 0, 0, 0.5]]}}, "notes_on_the_results": {"notes": ["The relaxed crystal is itself among the listed phases, one built by analogy with a form of Pd₅InAs.", "No lower state came from starting with parallel spins.", "Its electrons could fill whole bands, but these overlap the next by at least 1.37 eV."]}, "run_times": {"relaxation_and_ground_state": ["The learned potential PET-MAD, first guess at the structure, which DFT may not use (7 atoms): 13 s on 4 vCPUs (AMD EPYC).", "r²SCAN single point, 5 runs (7 atoms): from 7 s (294 k-points, light settings) to 17 s (720 k-points) on 4 vCPUs (AMD EPYC), summing to 54 s.", "r²SCAN relaxation (7 atoms, 294 k-points, 6 steps): 14 s on 4 vCPUs (AMD EPYC).", "r²SCAN relaxation (7 atoms, 720 k-points, 5 steps): 11 s on 16 vCPUs (AMD EPYC).", "r²SCAN single point with band energies (7 atoms, 384 k-points, bands at 160 k-points): 18 s on 4 vCPUs (AMD EPYC).", "r²SCAN single point with density of states (7 atoms, 144 k-points, 1,152-point k-mesh for the density of states): 15 s on 4 vCPUs (AMD EPYC).", "r²SCAN+SOC single point with density of states (7 atoms, 144 k-points, 1,152-point k-mesh for the density of states): 11 s on 16 vCPUs (AMD EPYC).", "Together these used 13 vCPU-minutes."]}}